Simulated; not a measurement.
{"material": "amorphous Sn₆₅In₂₁Ga₉Zn₅ oxide", "family": "amorphous oxide semiconductors", "design": {"base": "Sn", "second": "Zn", "second_percent": 5, "third": "Ga", "third_percent": 9, "fourth": "In", "fourth_percent": 21}, "nominal_atomic_percent": {"Ga": 3.21, "In": 7.5, "O": 64.29, "Sn": 23.21, "Zn": 1.79}, "method": "One cell of this glass, which learned potentials quenched from the melt and DFT then relaxed. One cell's values scatter about the glass's. Springs kept the hot anions from pairing. So fast a quench leaves more disorder than a real glass has, and the composition may really crystallise or unmix. VASP then calculated the cells in r²SCAN+rVV10 at one k-point, without spin. A cell counts as relaxed if no force is over 0.15 eV/Å. A learned potential proposes how the ions follow a strain or a field, and directions in which it slides are pinned. That can leave one cell's modulus a fifth too high. The moduli are Voigt's averages, an upper bound. Neighbours are counted within 1.32 times the cation's usual distance to its three nearest anions, and their means are over the cations. The mean bond length averages each kind of bond's median. The formation energy is from the elements' crystals and molecules, whose runs had their own cutoff and k-meshes, with no correction. The electrons' responses are plain r²SCAN's. ε∞ is from our DFT code, by perturbation theory on a 3×3×3 mesh, with the cells as VASP had relaxed them. The ions' part of κ is VASP's, with Born charges from a finite field at one k-point. The spectrum is VASP's, of independent electrons on a 3×3×3 mesh, with the empty bands raised by HSE06's shift. Tauc's line is fitted where α is 30,000 to 200,000 per cm, and no gap is given where it ends well below the cells' lowest transitions. The index is at 633 nm, from our DFT code's ε∞, with that spectrum's dispersion.", "check_against_measurements": {"summary": "Against measurements on dense films and bulk glasses of oxides and oxynitrides, this method's mean error, and its root-mean-square error in a change, were: density 1% low and 5% (45 cases); Young's modulus 18% low and 21% (29 cases); index 1% high and 3% (34 cases); dielectric constant κ 3% low and 37% (76 cases); Tauc gap 13% low and 23% (31 cases, and 1 with no value). Over amorphous materials of all sorts, they were 1% high and 2% for 50 bond lengths, and 1% high and 13% for 53 coordination numbers. No formation energy or thermal conductivity was compared. Those cases had ε∞ from VASP's finite field at one k-point, so the index and κ with our DFT code's ε∞ haven't been compared with measurements.", "properties": {"density": {"bar": "met", "least_change_taken_as_resolved": "12%"}, "Young's modulus": {"bar": "missed, with an error in a change of 21% (23% among films), against a bar of 11% and 64% for predicting no change", "least_change_taken_as_resolved": "26%"}, "refractive index": {"bar": "missed, with an error in a change of 4.1% among films, against a bar of 3.5% and 19% for predicting no change", "least_change_taken_as_resolved": "7%"}, "dielectric constant κ": {"bar": "missed, with an error in a change of 37% (45% among films), against a bar of 15% and 90% for predicting no change", "least_change_taken_as_resolved": "57%"}, "mean bond length": {"bar": "missed, with an error in a change of 2.7% among films, against a bar of 2% and 22% for predicting no change", "least_change_taken_as_resolved": "4%"}, "mean coordination number": {"bar": "missed, with an error in a change of 13% (15% among films), against a bar of 10% and 69% for predicting no change", "least_change_taken_as_resolved": "17%"}}}, "atoms_in_the_cell": {"Ga": 3, "In": 7, "O": 63, "Sn": 23, "Zn": 2}, "density_g_per_cm3": 6.522, "youngs_modulus_gpa": 131.475, "mean_coordination": 5.743, "mean_bond_length_angstrom": 2.073, "formation_energy_ev_per_atom": -1.763, "static_dielectric_constant": 14.578, "refractive_index": 2.14, "bulk_modulus_gpa": 114.889, "shear_modulus_gpa": 50.209, "electronic_dielectric_constant": 4.337, "hse06_gap_between_levels_at_gamma_ev": 2.345, "failures": [], "structure_from_the_learned_potential": {"cubic_cell_side_angstrom": 10.764, "positions_angstrom": {"Ga": [[2.102, 8.98, 6.531], [5.214, 4.552, 9.108], [6.227, 2.891, 1.273]], "In": [[6.592, 6.353, 5.767], [10.234, 6.435, 3.783], [4.668, 7.671, 8.562], [4.889, 1.416, 7.449], [5.507, 8.174, 1.641], [2.111, 9.635, 9.891], [9.699, 3.98, 6.189]], "O": [[10.134, 1.294, 0.777], [4.722, 1.532, 1.005], [0.297, 2.239, 6.578], [8.118, 1.542, 2.6], [8.449, 4.421, 7.77], [5.787, 6.016, 1.72], [2.196, 4.971, 0.317], [2.334, 7.643, 4.918], [6.577, 10.122, 1.242], [7.868, 4.054, 1.946], [1.784, 9.697, 1.202], [6.029, 0.435, 9.027], [5.745, 2.907, 3.073], [7.073, 8.289, 5.127], [3.455, 0.57, 9.647], [3.276, 4.469, 2.799], [3.491, 7.364, 1.645], [8.451, 10.068, 9.86], [8.126, 7.201, 10.479], [9.505, 7.115, 8.269], [0.862, 10.443, 6.4], [8.262, 1.225, 7.609], [1.499, 10.168, 3.667], [9.441, 9.947, 2.133], [0.713, 7.723, 6.915], [5.927, 10.496, 6.651], [4.483, 9.02, 3.339], [2.865, 2.054, 3.927], [9.762, 2.349, 9.179], [0.774, 7.571, 10.14], [2.931, 1.678, 6.809], [5.975, 2.994, 8.351], [4.753, 7.651, 6.281], [9.581, 6.309, 1.816], [10.457, 4.454, 4.243], [9.841, 8.408, 4.444], [7.258, 4.691, 10.084], [2.826, 6.235, 7.813], [3.608, 3.595, 8.719], [0.618, 4.79, 7.24], [4.588, 8.85, 10.512], [0.23, 1.798, 3.428], [7.414, 7.701, 2.444], [5.417, 2.29, 5.523], [2.982, 8.899, 8.172], [1.097, 7.007, 2.582], [6.791, 10.535, 4.107], [2.833, 4.236, 5.735], [4.68, 6.131, 9.959], [3.374, 10.098, 5.613], [5.0, 5.373, 4.889], [0.04, 3.946, 1.653], [8.783, 6.199, 5.655], [4.839, 3.807, 0.259], [0.24, 10.195, 9.16], [6.818, 8.139, 8.194], [1.815, 2.064, 1.034], [6.048, 5.74, 7.733], [1.525, 2.457, 9.255], [7.359, 2.006, 0.036], [9.069, 9.746, 7.017], [10.642, 5.052, 9.941], [8.396, 2.933, 4.819]], "Sn": [[3.288, 2.426, 10.46], [1.971, 0.823, 5.176], [0.58, 6.042, 0.846], [10.303, 0.701, 7.776], [6.894, 1.753, 4.263], [2.478, 8.48, 2.967], [5.244, 9.36, 5.179], [0.835, 6.343, 8.466], [1.998, 3.325, 7.449], [8.309, 0.369, 0.828], [3.347, 6.188, 5.857], [0.571, 0.305, 2.08], [7.371, 10.094, 8.071], [9.42, 3.118, 2.999], [3.951, 5.494, 1.094], [4.237, 3.514, 4.322], [5.152, 10.722, 10.693], [8.169, 9.137, 3.525], [9.553, 7.961, 6.402], [7.843, 2.837, 8.932], [0.193, 3.009, 10.616], [7.765, 6.189, 8.774], [7.714, 5.905, 1.182]], "Zn": [[9.703, 8.587, 9.82], [1.749, 3.211, 2.679]]}}, "structure_relaxed_by_dft": {"cubic_cell_side_angstrom": 10.752, "positions_angstrom": {"Ga": [[2.105, 8.972, 6.516], [5.217, 4.544, 9.099], [6.222, 2.892, 1.275]], "In": [[6.587, 6.353, 5.766], [10.228, 6.426, 3.784], [4.665, 7.661, 8.556], [4.872, 1.414, 7.441], [5.497, 8.162, 1.629], [2.111, 9.615, 9.879], [9.685, 3.976, 6.182]], "O": [[10.127, 1.29, 0.771], [4.71, 1.524, 1.02], [0.288, 2.239, 6.57], [8.104, 1.54, 2.598], [8.437, 4.424, 7.764], [5.78, 6.0, 1.731], [2.193, 4.961, 0.304], [2.343, 7.631, 4.9], [6.573, 10.106, 1.238], [7.864, 4.056, 1.954], [1.784, 9.684, 1.195], [6.016, 0.427, 9.019], [5.735, 2.905, 3.076], [7.052, 8.277, 5.102], [3.441, 0.574, 9.639], [3.268, 4.469, 2.791], [3.479, 7.36, 1.629], [8.442, 10.063, 9.846], [8.117, 7.201, 10.469], [9.507, 7.109, 8.262], [0.843, 10.424, 6.381], [8.251, 1.228, 7.589], [1.498, 10.157, 3.661], [9.441, 9.933, 2.13], [0.724, 7.695, 6.892], [5.92, 10.485, 6.64], [4.473, 9.015, 3.326], [2.865, 2.051, 3.923], [9.749, 2.344, 9.173], [0.784, 7.565, 10.137], [2.914, 1.672, 6.8], [5.975, 2.981, 8.336], [4.742, 7.648, 6.276], [9.568, 6.3, 1.818], [10.46, 4.443, 4.238], [9.831, 8.406, 4.435], [7.25, 4.689, 10.079], [2.829, 6.206, 7.814], [3.61, 3.579, 8.702], [0.608, 4.784, 7.24], [4.585, 8.838, 10.492], [0.216, 1.783, 3.435], [7.408, 7.693, 2.433], [5.406, 2.295, 5.526], [2.979, 8.884, 8.163], [1.1, 6.995, 2.584], [6.782, 10.53, 4.1], [2.821, 4.234, 5.725], [4.677, 6.131, 9.957], [3.374, 10.104, 5.601], [5.0, 5.364, 4.886], [0.035, 3.939, 1.653], [8.778, 6.193, 5.646], [4.832, 3.8, 0.258], [0.246, 10.178, 9.137], [6.817, 8.125, 8.177], [1.812, 2.054, 1.043], [6.037, 5.742, 7.729], [1.521, 2.459, 9.246], [7.355, 2.007, 0.036], [9.052, 9.74, 6.989], [10.621, 5.045, 9.935], [8.386, 2.928, 4.824]], "Sn": [[3.284, 2.426, 10.455], [1.958, 0.823, 5.167], [0.576, 6.034, 0.851], [10.29, 0.696, 7.758], [6.882, 1.756, 4.268], [2.474, 8.473, 2.959], [5.235, 9.356, 5.166], [0.838, 6.337, 8.462], [1.993, 3.324, 7.44], [8.303, 0.367, 0.826], [3.344, 6.181, 5.856], [0.579, 0.306, 2.072], [7.361, 10.083, 8.055], [9.408, 3.113, 2.999], [3.945, 5.49, 1.093], [4.23, 3.514, 4.318], [5.141, 10.713, 10.685], [8.16, 9.126, 3.516], [9.557, 7.956, 6.396], [7.838, 2.837, 8.922], [0.192, 3.003, 10.607], [7.764, 6.186, 8.767], [7.704, 5.905, 1.184]], "Zn": [[9.695, 8.578, 9.816], [1.738, 3.21, 2.691]]}}, "run_times": ["r²SCAN response to a field in our DFT code, 4 runs (98 to 101 atoms): 26 to 31 s each on one H100."]}